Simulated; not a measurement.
{"formula": "SrYAlSe4", "space_group": "P2_1/m", "property": "relaxed structure and formation energy", "method": {"name": "r²SCAN+rVV10", "program": "dft"}, "notes": ["A learned potential took the relaxation's first steps, and DFT finished it. No distortion of lower symmetry was looked for, except any that an order of spins or orbitals brings, so the crystal may be unstable against one.", "The hull is built from a list of measured and predicted phases of these elements, in the same method. Most of those were relaxed by a learned potential and then loosely by DFT, which in a few left the potential's cell as it was.", "In our tests the cohesive energies of 22 transition metals missed by 0.4 eV per atom on average, and a compound carries its elements' errors in proportion.", "A label such as Se1 counts that element's sites, in the structure's order.", "The formation energy is relative to fcc Sr (ferromagnetic in r²SCAN+rVV10, unlike the real metal; the moments lower that metal by about 8 meV per Sr atom), hcp Y (ferromagnetic in r²SCAN+rVV10, unlike the real metal; the moments lower that metal by about 40 meV per Y atom), fcc Al and trigonal Se.", "Our list of phases has no other structure of this formula, so none was compared.", "The gap in r²SCAN+rVV10 is typically 20 to 30% too narrow, by our tests."], "structure": {"cell": {"a": 6.749, "b": 6.919, "c": 8.263, "beta": 107.14}, "sites": [["Sr", "2e", 0.2408, 0.25, 0.0582], ["Y", "2e", 0.2262, 0.25, 0.5558], ["Al", "2e", 0.7627, 0.25, 0.681], ["Se", "2e", 0.553, 0.25, 0.401], ["Se", "2e", 0.5646, 0.25, 0.87], ["Se", "4f", 0.0067, 0.5068, 0.7316]], "relaxed_in": "r²SCAN+rVV10", "before_relaxation": {"source": "a calculated one from the Alexandria database", "space_group": "P2_1/m", "cell": {"a": 6.819, "b": 7.017, "c": 8.352, "beta": 106.95}, "sites": [["Sr", "2e", 0.2403, 0.25, 0.0581], ["Y", "2e", 0.2254, 0.25, 0.5552], ["Al", "2e", 0.76, 0.25, 0.6789], ["Se", "2e", 0.5497, 0.25, 0.4003], ["Se", "2e", 0.5604, 0.25, 0.8668], ["Se", "4f", 0.0044, 0.5059, 0.7301]]}}, "values": {"formation_energy_eV_per_atom": -1.803, "energy_above_hull_meV_per_atom": 72, "cohesive_energy_eV_per_atom": 4.78, "band_gap_eV": 1.63, "gap_is_direct": false, "least_direct_gap_eV": 1.89, "density_g_per_cm3": 4.68, "volume_Å3_per_atom": 26.34, "magnetic_order": "none", "dimensions_of_bonding": 3, "is_polar": false, "nearest_neighbours_Å": {"Al–Se": 2.33, "Y–Se": 2.86, "Sr–Se": 2.99}, "neighbours": {"Sr": "8 Se (6 at 2.99 to 3.23 and 2 at 3.69 Å) [1 more Se at 4.37 Å]", "Y": "8 Se (6 at 2.86 to 2.96 and 2 at 3.74 Å) and 2 Al at 3.46 and 3.57 Å [1 more Se at 4.34 Å]", "Al": "4 Se (1 at 2.33, 1 at 2.34 and 2 at 2.37 Å) [AlSe₄ tetrahedron, angles 97 to 113°]", "Se1": "1 Al at 2.33 Å, 3 Y (1 at 2.86 and 2 at 3.74 Å) and 1 Sr at 2.99 Å", "Se2": "1 Al at 2.34 Å, 1 Y at 2.91 Å and 3 Sr (1 at 3.03 and 2 at 3.69 Å)", "Se3": "1 Al at 2.37 Å, 2 Y at 2.95 and 2.96 Å and 2 Sr at 3.22 and 3.23 Å"}, "shortest_distances_of_other_pairs_Å": {"Sr–Al": 3.77}, "lowest_mixture_of_other_formulas": [{"formula": "SrAl2Se4", "space_group": "Cccm", "share_of_atoms": 0.5, "formation_energy_eV_per_atom": -1.468, "structure_is_from": "the Materials Project"}, {"formula": "SrY2Se4", "space_group": "Pnma", "share_of_atoms": 0.5, "formation_energy_eV_per_atom": -2.282, "structure_is_from": "the Materials Project"}], "energy_above_that_mixture_meV_per_atom": 72}, "notes_on_the_results": {"notes": ["Through its 8 Se, Sr shares faces with 2 Y, edges with 4 Sr, 2 Y and 3 Al, and corners with 2 Sr, 4 Y and 2 Al. Through its 8 Se, Y shares faces with 2 Sr, edges with 2 Sr, 4 Y and 4 Al, and corners with 4 Sr and 2 Y. Through its 4 Se, Al shares edges with 3 Sr and 4 Y, and corners with 2 Sr.", "No moments survive from a start with parallel spins.", "The band gap is indirect, from Γ to the zone-boundary point k = (0.5, 0, 0). The least direct gap lies at the zone-boundary point k = (0.5, 0, 0). Here k is in the reciprocal axes of the conventional cell."], "on_the_method": {"known_error": "On compounds with a large volume per atom in our tests, it missed measured formation enthalpies by 0.06 eV per atom and volumes by 1.7% on average. Its competing phases and elements may have used any of our builds. Put on one zero, their energies agreed within 0.13 meV per atom in nine of ten, but about one magnetic run in fifty ended in another state."}}, "run_times": {"relaxation_and_ground_state": ["The learned potential PET-MAD, first guess at the structure, which DFT may not use (14 atoms): 17 s on 4 vCPUs (AMD EPYC).", "r²SCAN+rVV10 single point (14 atoms, 24 k-points, spin-polarised): 22 s on 4 vCPUs (AMD EPYC).", "r²SCAN+rVV10 single point (14 atoms, 120 k-points): 9 s on 16 vCPUs (AMD EPYC).", "r²SCAN+rVV10 relaxation (14 atoms, 24 k-points, 6 steps): 9 s on 16 vCPUs (AMD EPYC).", "r²SCAN+rVV10 single point with band energies, 2 runs (14 atoms, 24 k-points): 10 s (bands at 40 k-points) and 12 s (bands at 85 k-points) on 16 vCPUs (AMD EPYC).", "r²SCAN+rVV10 single point with band energies (14 atoms, 24 k-points, bands at 10 k-points): 18 s on 4 vCPUs (AMD EPYC).", "Together these used 14 vCPU-minutes."]}}